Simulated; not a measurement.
{"property": "core-level binding energies and their shifts (XPS)", "surface": "bare W(110)", "species": "EtI (iodoethane), after a reaction on the surface. It is split into C2H5 (bonded to the surface's W) and I (bonded to the surface's W). Within the adsorbate 1 I–C bond opened.", "structure_from": "r²SCAN+rVV10 in our DFT code relaxed it, after a search with a learned potential. That search was for the whole adsorbate and met this product on the way, so other products may lie lower, and the barrier to it wasn't calculated. In that functional it lies at -3.69 eV from the clean slab and the free adsorbate.", "series": ["Core levels of the products of the adsorption of ethyl compounds, EtX, on bare W(110), changing the head group X", "Core levels of the products of the adsorption of EtI on the close-packed faces of bare metals, changing the metal", "Core levels of the products of the adsorption of EtI on the metals, nitrides and oxides that meet in selective deposition, changing the surface"], "slab": "The slab was cut from the bulk crystal, with 4 atomic layers. The lowest 2 are held at the bulk's places. Here its cell has 64 W, 2 C, I and 5 H in all, on 1.13 nm², which makes 0.88 of the added species per nm².", "definition": "A binding energy is the energy that takes one electron out of that atom's core shell, with the other electrons relaxed and the nuclei held, as in the main line of an X-ray photoelectron spectrum (XPS). It counts from the Fermi level. For a shift from a gas, the clean face's work function is added. A shift is this line less the other, so that a positive one is a higher binding energy. Its initial-state part is the change in the depth of the shell's Kohn–Sham level without a hole, and its final-state part is the rest, which is negative where the hole is better screened. Satellites, multiplets and vibrations are left out.", "method": "Plane-wave PAW DFT in VASP 6.6.1, in r²SCAN, RPBE and PBEsol, all on that one structure, with a cutoff of 450 eV, real-space projectors, Gaussian smearing of 0.15 eV, a Γ-centred 3×3 mesh, and the Coulomb kernel cut off across the vacuum. The PAW files are W_sv_GW, C, I and H. Each energy is the difference of two self-consistent total energies, with and without the hole (ΔSCF). The hole is spherical and has no spin, and the rest of the core is frozen. The runs have no spin. The electron goes to the Fermi level. Our own classical correction, for a charge and its mirror image with the calculated dipole, takes out the repulsion of the hole's periodic images. Charges are Bader's, from critic2, and count the hole's own. They're only a rough guide to a shift, since a hole makes its atom's basin swell, and the border between two atoms of one element moves easily. So a species' gain of Bader electrons overstates what the hole draws from the slab, most of all where its atom is bonded to the surface. A bond here is a distance within about 0.4 Å of the sum of two covalent radii.", "scale": "The calculation gives only differences, so each functional is made to match one measured line of each element, which no shift depends on: I 3d5/2 at 627.56 eV in HI gas (as given by Beach, 1985); C 1s at 290.84 eV in CH4 gas (as given by Wang and Chong, 2025); W 4f7/2 at 31.4 eV from the Fermi level in tungsten (as given by the X-Ray Data Booklet).", "known_errors": "Our lab check was on faces of metals, clean and with atoms or small molecules. r²SCAN missed 19 measured shifts of the substrate's own top atoms by 0.07 eV on average, or 20% of their mean size (RPBE by 0.06 eV and PBEsol by 0.06 eV), and by 0.1 at most, and had the right sign in 15 of the 15 of 0.2 eV or more. It missed 34 binding energies by 0.20 eV on average, or 0.05% (RPBE by 0.26 eV and PBEsol by 0.27 eV), and by 0.7 at most. In a change of those from one species or surface to another it missed by 0.29 eV, or 23% of the changes' mean size. That met our own marks. It had no case like this one, with such a species on this sort of substrate, so these values' errors may be larger. On the molecules by which we chose the PAW files, r²SCAN's shifts differed on average from those of all-electron PySCF, whose whole core relaxes, by 0.05 eV for I (1%; 3 molecules; 0.32 eV in the final-state part alone), 0.05 eV for C (1%; 10 molecules; 0.03 eV in the final-state part alone) and 0.07 eV for W (1%; 4 molecules; 0.03 eV in the final-state part alone). In tests on Al, Cu or Ru, a line moved by 0.02 eV on average and 0.07 at most with the holes twice as far apart, at the same coverage (6 holes, in PBEsol); by 0.01 eV on average and 0.02 at most with a finer k-mesh (6 holes, in PBEsol); by 0.04 eV on average and 0.14 at most with a cutoff of 600 eV and exact projectors (6 holes, in r²SCAN). At the top of a tall species the holes' distance moved one by 0.11 eV. No thicker slab of a metal was tested. No shift of a surface species from a free molecule was checked against measurements, and such a one also has the error of the face's vacuum level. The lines are for this coverage, and include the field of the species in the other cells. In three PBEsol tests outside metals, a quarter of the coverage moved a line by 0.14 to 0.37 eV, or 14 to 27% of the species' change to the vacuum level. A line also depends on its structure: bonds 0.02 Å shorter moved one molecule's Hf 4f by 0.22 eV.", "substrate": {"about": "Its own lines are of a hole in a supercell of 64 atoms of the bulk crystal, at the slab's calculated lattice. The scales' crystals have lattices of their own, so even a pure metal's line can differ a little from the one that sets its scale.", "binding_energy_eV": {"W 4f7/2": {"r²SCAN": 31.39, "RPBE": 31.39, "PBEsol": 31.39}}, "clean_face's_work_function_eV": {"r²SCAN": 4.92, "RPBE": 4.68, "PBEsol": 4.92}, "work_function_with_the_species_in_r²SCAN_eV": 4.02}, "lines": [{"line": "I 3d5/2", "atom": "I1", "which_is": "I, bonded to 3 W of the surface", "atoms_like_it_with_itself": 1, "bond_lengths_ang": {"surface W": [2.81, 2.88, 2.88]}, "height_over_the_clean_face's_outermost_heavy_atom_ang": 2.3, "binding_energy_eV": {"r²SCAN": 620.22, "RPBE": 620.27, "PBEsol": 620.26}, "shifts": [{"from": "free EtI's I bonded to C", "eV": {"r²SCAN": -1.2, "RPBE": -1.39, "PBEsol": -1.22}, "initial-state_part_in_r²SCAN_eV": 1.99, "final-state_part_in_r²SCAN_eV": -3.19}], "in_r²SCAN": {"bader_charge_without_and_with_the_hole_e": [-0.43, -0.09], "species'_gain_of_bader_electrons_with_the_hole": 0.67, "correction_for_the_hole's_images_already_included_eV": -0.01}}, {"line": "C 1s", "atom": "C2", "which_is": "C in C2H5, bonded to 2 H and C, and to 3 W of the surface", "atoms_like_it_with_itself": 1, "bond_lengths_ang": {"H": [1.12, 1.14], "C": [1.53], "surface W": [2.3, 2.41, 2.43]}, "height_over_the_clean_face's_outermost_heavy_atom_ang": 1.7, "binding_energy_eV": {"r²SCAN": 284.96, "RPBE": 284.99, "PBEsol": 285.06}, "shifts": [{"from": "free EtI's C bonded to 2 H, C and I", "eV": {"r²SCAN": -1.76, "RPBE": -1.84, "PBEsol": -1.68}, "initial-state_part_in_r²SCAN_eV": 1.21, "final-state_part_in_r²SCAN_eV": -2.97}], "in_r²SCAN": {"bader_charge_without_and_with_the_hole_e": [-0.52, -1.23], "species'_gain_of_bader_electrons_with_the_hole": 0.7, "correction_for_the_hole's_images_already_included_eV": 0.0}}, {"line": "C 1s", "atom": "C3", "which_is": "C in C2H5, bonded to 3 H and C, and to W of the surface", "atoms_like_it_with_itself": 1, "bond_lengths_ang": {"H": [1.09, 1.09, 1.15], "C": [1.53], "surface W": [2.52]}, "height_over_the_clean_face's_outermost_heavy_atom_ang": 2.6, "binding_energy_eV": {"r²SCAN": 285.21, "RPBE": 285.21, "PBEsol": 285.2}, "shifts": [{"from": "free EtI's C bonded to 3 H and C", "eV": {"r²SCAN": -0.98, "RPBE": -1.14, "PBEsol": -0.99}, "initial-state_part_in_r²SCAN_eV": 1.99, "final-state_part_in_r²SCAN_eV": -2.97}], "in_r²SCAN": {"bader_charge_without_and_with_the_hole_e": [-0.06, -1.12], "species'_gain_of_bader_electrons_with_the_hole": 0.58, "correction_for_the_hole's_images_already_included_eV": -0.02}}, {"line": "W 4f7/2", "atom": "W4", "which_is": "surface W bonded to H and 10 W, and to 2 C of the species", "atoms_like_it_with_itself": 1, "bond_lengths_ang": {"H": [2.01], "W": "2.72 to 3.18", "species C": [2.41, 2.52]}, "height_over_the_clean_face's_outermost_heavy_atom_ang": 0.1, "binding_energy_eV": {"r²SCAN": 31.41, "RPBE": 31.4, "PBEsol": 31.41}, "shifts": [{"from": "the substrate's own line", "eV": {"r²SCAN": 0.02, "RPBE": 0.01, "PBEsol": 0.02}, "initial-state_part_in_r²SCAN_eV": 0.19, "final-state_part_in_r²SCAN_eV": -0.17}], "in_r²SCAN": {"bader_charge_without_and_with_the_hole_e": [0.19, -0.37], "correction_for_the_hole's_images_already_included_eV": 0.0}}, {"line": "W 4f7/2", "atom": "W5", "which_is": "surface W bonded to H and 10 W, and to C of the species", "atoms_like_it_with_itself": 2, "bond_lengths_ang": {"H": [2.19], "W": "2.66 to 3.17", "species C": [2.3]}, "height_over_the_clean_face's_outermost_heavy_atom_ang": 0.0, "binding_energy_eV": {"r²SCAN": 31.22, "RPBE": 31.22, "PBEsol": 31.22}, "shifts": [{"from": "the substrate's own line", "eV": {"r²SCAN": -0.17, "RPBE": -0.17, "PBEsol": -0.17}, "initial-state_part_in_r²SCAN_eV": -0.02, "final-state_part_in_r²SCAN_eV": -0.15}], "in_r²SCAN": {"bader_charge_without_and_with_the_hole_e": [0.22, -0.36], "range_of_the_like_atoms'_initial-state_shifts_from_this_one_eV": [0.0, 0.07], "correction_for_the_hole's_images_already_included_eV": 0.0}}, {"line": "W 4f7/2", "atom": "W6", "which_is": "surface W bonded to 10 W, and to I of the species", "atoms_like_it_with_itself": 3, "bond_lengths_ang": {"W": "2.69 to 3.20", "species I": [2.88]}, "height_over_the_clean_face's_outermost_heavy_atom_ang": 0.0, "binding_energy_eV": {"r²SCAN": 31.17, "RPBE": 31.18, "PBEsol": 31.19}, "shifts": [{"from": "the substrate's own line", "eV": {"r²SCAN": -0.22, "RPBE": -0.21, "PBEsol": -0.2}, "initial-state_part_in_r²SCAN_eV": -0.02, "final-state_part_in_r²SCAN_eV": -0.2}], "in_r²SCAN": {"bader_charge_without_and_with_the_hole_e": [0.04, -0.54], "range_of_the_like_atoms'_initial-state_shifts_from_this_one_eV": [-0.05, 0.01], "correction_for_the_hole's_images_already_included_eV": 0.0}}], "agreement_of_the_functionals": {"shifts_whose_sign_they_agree_on": 5, "shifts_whose_sign_they_disagree_on": 0, "other_shifts_within_0.1_eV_of_zero_in_one_or_more": 1, "their_mean_span": "0.09 eV, or 13% of the shifts' mean size"}, "clean_face's_top_atoms'_binding_energies_in_r²SCAN_eV": ["W bonded to 10 W, 0.0 Å deep: 31.16", "W bonded to 14 W, 2.2 Å deep: 31.40"], "structure": {"about": "In Å, with z along the outward normal. The atoms with lines are numbered, and the rest of the species and the slab's nearest atoms follow.", "cell_ang": [[10.951, 0.0, 0.0], [-3.65, 10.325, 0.0], [0.0, 0.0, 20.0]], "atoms": ["I1 0.00 0.00 0.00", "C2 -3.62 2.52 -0.58", "C3 -3.56 3.80 0.25", "W4 -3.30 4.25 -2.22", "W5 -2.38 1.69 -2.33", "W6 -1.51 -0.89 -2.29", "H -4.44 3.91 0.87", "H -3.58 4.81 -0.31", "H -2.65 3.85 0.85", "H -4.58 1.98 -0.30", "H -2.83 1.82 -0.19", "W -5.14 1.71 -2.29", "W -1.47 2.98 -4.48", "W -3.30 0.39 -4.48", "W -4.20 -0.90 -2.34", "W -0.55 0.39 -4.48", "W -2.39 -2.19 -4.50", "W 0.36 1.71 -2.29", "W -4.21 6.84 -2.35", "W -4.20 2.97 -4.48", "W -0.54 4.26 -2.33", "W -2.38 5.56 -4.49", "W -6.09 4.29 -2.34", "W 1.33 -0.94 -2.29", "W 0.35 -2.19 -4.47", "W -3.30 -3.48 -2.32", "W -1.48 6.83 -2.32", "W -5.11 5.55 -4.48"]}, "run_times": ["the ground state of a slab in VASP, in PBEsol and then RPBE and then r²SCAN (72 atoms): 3,268 s on 16 vCPUs (AMD EPYC).", "a core hole of a slab in VASP, in PBEsol and then RPBE and then r²SCAN, 6 runs (72 atoms): 3,245 to 9,896 s each on 16 vCPUs (AMD EPYC, Intel Xeon)."]}